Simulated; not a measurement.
{"formula": "Nb5VRu4", "space_group": "C2/m", "property": "electric field gradients and quadrupole couplings", "method": {"name": "r²SCAN", "program": "dft", "known_error": "In our tests on 74 crystals, none a known magnet or with a U, 83 quadrupole couplings lay typically 10% from the measured ones, but small ones can be far off, and in four salts with nearly degenerate d orbitals Fe's Mössbauer splittings were mostly 1.6 to 3 times too large."}, "notes": ["The gradients are for atoms at rest. Vzz is the tensor's principal value of largest size. A coupling is the size of eQVzz/h, for the isotope's tabulated quadrupole moment Q (Stone, IAEA, INDC(NDS)-0833, 2021). A site's number counts its element's sites in the structure's order.", "The gradients are those of the magnetic state, whose order, uneven filling of the orbitals or slight distortion can give a site a gradient or an asymmetry that the structure's symmetry forbids. Where it makes a site's atoms differ, the largest is given. An NQR line leaves out the hyperfine field of that order, which would split it.", "The remaining notes are on the crystal's structure and ground state.", "r²SCAN can give a metal moments that are too large, or that the real one lacks, and can choose the wrong order."], "caution": "Some of these results are doubtful; see the notes after them.", "values": {"sites": {"Nb1": {"Vzz_1e21_V_per_m2": -2.96, "asymmetry": 0.37, "Vzz_axis": "along c (towards a neighbouring V)", "isotope": "93Nb", "quadrupole_coupling_size_MHz": 22.9, "highest_NQR_line_MHz": 3.78}, "Nb2": {"Vzz_1e21_V_per_m2": 1.62, "asymmetry": 0.77, "Vzz_axis": "along its bonds to Nb and Ru", "isotope": "93Nb", "quadrupole_coupling_size_MHz": 12.5, "highest_NQR_line_MHz": 1.98}, "Nb3": {"Vzz_1e21_V_per_m2": 1.43, "asymmetry": 0.42, "Vzz_axis": "along b", "isotope": "93Nb", "quadrupole_coupling_size_MHz": 11.1, "highest_NQR_line_MHz": 1.82}, "V": {"Vzz_1e21_V_per_m2": -0.85, "asymmetry": 0.07, "isotope": "51V", "quadrupole_coupling_size_MHz": 1.07, "highest_NQR_line_MHz": 0.23}, "Ru1": {"Vzz_1e21_V_per_m2": -3.2, "asymmetry": 0.34, "isotope": "101Ru", "quadrupole_coupling_size_MHz": 35.6, "highest_NQR_line_MHz": 10.4}, "Ru2": {"Vzz_1e21_V_per_m2": 3.76, "asymmetry": 0.46, "isotope": "101Ru", "quadrupole_coupling_size_MHz": 41.8, "highest_NQR_line_MHz": 12.1}}}, "structure": {"cell": {"a": 13.417, "b": 4.457, "c": 5.467, "beta": 105.9}, "sites": [["Nb", "2a", 0, 0, 0], ["Nb", "4i", 0.1967, 0, 0.2989], ["Nb", "4i", 0.403, 0, 0.1121], ["V", "2c", 0, 0, 0.5], ["Ru", "4i", 0.2025, 0, 0.7999], ["Ru", "4i", 0.3979, 0, 0.5923]], "relaxed_in": "r²SCAN", "starting_structure": "a calculated one from the Alexandria database"}, "ground_state": {"method": "r²SCAN", "program": "dft", "energy_above_hull_meV_per_atom": 41, "magnetic_order": "antiferromagnetic"}, "notes_on_the_results": {"notes": ["At Nb3, a coarser mesh of k-points changes the gradient by 5%.", "By Löwdin's projections, Nb1's d orbitals hold 4.61 electrons, and dxy + dx²−y² − (dxz + dyz)/2 − dz² is +0.05, with z along the axis of Vzz; Nb2's d orbitals hold 4.15 electrons, and dxy + dx²−y² − (dxz + dyz)/2 − dz² is −0.08, with z along the axis of Vzz; Nb3's d orbitals hold 4.18 electrons, and dxy + dx²−y² − (dxz + dyz)/2 − dz² is −0.06, with z along the axis of Vzz. These counts move charge from anions to cations, so they compare only between sites with like neighbours, and to about 0.03 electron. A positive imbalance makes Vzz more positive, but uneven p orbitals, which aren't counted, often outweigh it.", "At V, Ru1 and Ru2, a coarser mesh of k-points may change the gradient by up to a quarter, or by 0.04 × 10²¹ V/m² where it is small."]}, "run_times": {"this_property": ["r²SCAN single point with electric field gradients, 2 runs (20 atoms, spin-polarised): 3.6 min (315 k-points) and 6.5 min (648 k-points) on 16 vCPUs (AMD EPYC).", "r²SCAN single point (20 atoms, 336 k-points, spin-polarised): 4.6 min on 16 vCPUs (AMD EPYC).", "Together these used 3.9 vCPU-hours."]}}